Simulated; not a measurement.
{"formula": "ZnS2", "space_group": "Pa-3", "property": "vacancy", "of": {"defect": "Zn vacancy", "charge": 0}, "method": {"name": "r²SCAN supercell, relaxed in a fixed cell", "program": "dft", "known_error": "In 25 pure metals the vacancy's energy was 0.3 eV from the measured one on average and up to 1.1 eV off, and five vacancies other than O's in compounds with a gap were 0.2 to 1.1 eV too low; no alloy or metallic compound was checked, and of magnetic compounds only two oxides, whose O vacancies were 0.3 and 0.9 eV too high."}, "notes": ["It is in a supercell of 72 atoms that repeats every 10.3 Å.", "In the compound the chemical potential of Zn is at most its element's, and wherever it is lower, the vacancy costs less by as much.", "This functional tends to spread holes that may really be localised, with a distortion and a deep level, and no starting structure was made to localise a single one.", "Only the neutral defect was calculated, though in a crystal with a gap a charged one may cost less.", "The remaining notes are on the crystal's structure and ground state.", "The gap in r²SCAN is typically 20 to 30% too narrow, by our tests."], "caution": "Some of these results are doubtful; see the notes after them.", "structure": {"cell": {"a": 5.949}, "sites": [["Zn", "4a", 0, 0, 0], ["S", "8c", 0.3994, 0.3994, 0.3994]], "relaxed_in": "r²SCAN", "starting_structure": "a calculated one from the Materials Project"}, "values": {"formation_energy_with_its_atom_put_in_its_element_eV": 2.38, "the_same_with_no_atom_moved_eV": 2.65, "element_as": "hcp Zn (space group P6_3/mmc)", "change_of_net_moment_muB": 0.0}, "ground_state": {"method": "r²SCAN", "program": "dft", "energy_above_hull_meV_per_atom": 145, "magnetic_order": "none"}, "notes_on_the_results": {"notes": ["Relaxing moves the nearest atoms: 6 S by 0.01 Å inwards.", "The crystal's gap in r²SCAN is 1.81 eV, and the vacancy leaves 2.0 holes in the valence band or near it. Electrons or holes crowd the band of so small a cell, and an estimate of that, 0.23 eV, has been taken off the energy. Even so, the vacancy's energy can lie 0.5 eV from a lone one's.", "A learned potential (PET-OMat) gave DFT its first guess, and found no other low minimum by pushing the atoms around this vacancy. Two further starting structures for DFT had a new bond between two of the vacancy's anions. Those gave no clearly lower form."]}, "run_times": {"this_property": ["The learned potential PET-OMat, relaxations of a supercell with a vacancy (71 atoms, 1 defect position): 60 s on 16 vCPUs (AMD EPYC).", "r²SCAN relaxation in a fixed cell, 4 runs (9 k-points): from 25 s (72 atoms, 5 steps) to 88 s (71 atoms, 8 steps) on 16 vCPUs (Intel Xeon), summing to 3.4 min.", "r²SCAN single point, 8 runs (71 atoms): from 22 s (9 k-points) to 75 s (9 k-points, spin-polarised) on 16 vCPUs (Intel Xeon), summing to 6.9 min.", "r²SCAN single point, 2 runs (12 atoms): 12 s (54 k-points) and 27 s (96 k-points) on 4 vCPUs (Intel Xeon).", "Together these used 3.1 vCPU-hours.", "Its runs, timed or not, include those on the perfect crystal, but not any shared ones behind its element's energy."]}}